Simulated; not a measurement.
{"series": "Loss of NSi2H6 from MMe3(NSi2H6) as a radical, in the gas", "what_changes": "the central atom, M", "about": "These values are gathered from the members' own records, and the series may have further members that aren't given here. A pair of members is compared in the methods that have both. The methods disagree on it if two put it in opposite orders, each by more than any stated margin, and it's otherwise too close to tell if one is within that margin. Signs are counted likewise. A percentage is null where the mean size is within the margin. Agreement between methods doesn't show that they're right.", "quantities": [{"quantity": "the reaction's enthalpy at 298 K, in kJ/mol", "methods_and_checks": ["Single points, in Gaussian bases, on PBE0-D3(BJ) structures, with shared vibrational and spin–orbit terms. CCSD(T) is in a triple-zeta basis, with MP2's correction to quadruple zeta. A member may never have been made. The check that follows covers only the members that are marked as within it. On 36 measured main-group bond enthalpies (nearly all to H, halogens or alkyls, and none of them to Ga or In), ωB97M-V is off by a mean of 10 kJ/mol (3.1%), and passes the marks that were set beforehand."], "members": [{"member": "SiMe3(NSi2H6)", "ωB97M-V": 492.7, "PBE0-D3(BJ)": 464.8, "r²SCAN-D4": 449.6, "ωB97M(2)": 493.8, "CCSD(T)": 489.9}, {"member": "GeMe3(NSi2H6)", "ωB97M-V": 406.5, "PBE0-D3(BJ)": 394.1, "r²SCAN-D4": 378.1, "ωB97M(2)": 418.0, "CCSD(T)": 417.3}, {"member": "SnMe3(NSi2H6)", "ωB97M-V": 367.8, "PBE0-D3(BJ)": 354.8, "r²SCAN-D4": 339.0, "ωB97M(2)": 377.7, "CCSD(T)": 377.3}], "agreement": {"margin": 4.0, "all methods": {"on_each_member's_sign": {"agree": 3, "disagree": 0}, "on_each_pair's_order": {"agree": 3, "disagree": 0}}, "PBE0-D3(BJ) against ωB97M-V": {"on_each_member's_sign": {"agree": 3, "disagree": 0}, "on_each_pair's_order": {"agree": 3, "disagree": 0}, "mean_difference": -17.8, "mean_absolute_difference_as_percent_of_the_mean_size": 4.2, "mean_absolute_difference_in_changes_between_members_as_percent_of_their_mean_size": 12.4}, "r²SCAN-D4 against ωB97M-V": {"on_each_member's_sign": {"agree": 3, "disagree": 0}, "on_each_pair's_order": {"agree": 3, "disagree": 0}, "mean_difference": -33.4, "mean_absolute_difference_as_percent_of_the_mean_size": 7.9, "mean_absolute_difference_in_changes_between_members_as_percent_of_their_mean_size": 11.8}, "ωB97M(2) against ωB97M-V": {"on_each_member's_sign": {"agree": 3, "disagree": 0}, "on_each_pair's_order": {"agree": 3, "disagree": 0}, "mean_difference": 7.5, "mean_absolute_difference_as_percent_of_the_mean_size": 1.8, "mean_absolute_difference_in_changes_between_members_as_percent_of_their_mean_size": 8.3}, "CCSD(T) against ωB97M-V": {"on_each_member's_sign": {"agree": 3, "disagree": 0}, "on_each_pair's_order": {"agree": 3, "disagree": 0}, "mean_difference": 5.83, "mean_absolute_difference_as_percent_of_the_mean_size": 1.8, "mean_absolute_difference_in_changes_between_members_as_percent_of_their_mean_size": 10.9}}}, {"quantity": "the length of the bond that breaks, in Å", "methods_and_checks": ["Relaxed in PBE0-D3(BJ), in the DFT code. On 33 measured gas-phase bond lengths, PBE0-D3(BJ) is off by a mean of 0.009 Å (0.5%), and passes the marks that were set beforehand."], "members": [{"member": "SiMe3(NSi2H6)", "PBE0-D3(BJ)": 1.755}, {"member": "GeMe3(NSi2H6)", "PBE0-D3(BJ)": 1.872}, {"member": "SnMe3(NSi2H6)", "PBE0-D3(BJ)": 2.07}]}]}